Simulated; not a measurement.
{"formula": "Ca2NiCu3Sn4", "space_group": "P-4m2", "property": "Bader charges", "method": {"name": "r²SCAN, with Bader's analysis of the density", "program": "our DFT code", "known_error": "In our tests on over 100 crystals, our DFT code's and VASP's mean charges of an element differed by 0.01 e in the median, and by about 0.3 e at most, in perchlorates, where our DFT code's match a calculation with all the electrons."}, "notes": ["Sites are numbered by element in the order of the structure's list, and are given only where an element's atoms differ by 0.05 e or more.", "A Bader charge is not an oxidation state: in a salt it's usually smaller, and in an alloy it also counts how the atoms share the space.", "Our own script averages the atoms' charges, and gives any maximum of the density on a bond between two like atoms of a non-metal or metalloid to those atoms.", "Electrons between the atoms, as in an electride, count as an atom's unless the density has a maximum there.", "The values leave out spin–orbit coupling."], "structure": {"cell": {"a": 4.425, "c": 10.598}, "sites": [["Ca", "2g", 0, 0.5, 0.2354], ["Ni", "1a", 0, 0, 0], ["Cu", "1b", 0.5, 0.5, 0], ["Cu", "2g", 0, 0.5, 0.6395], ["Sn", "1c", 0.5, 0.5, 0.5], ["Sn", "1d", 0, 0, 0.5], ["Sn", "2g", 0, 0.5, 0.8795]], "relaxed_in": "r²SCAN", "starting_structure": "a calculated one from the Alexandria database"}, "values": {"mean_charges_e": {"Ca": 1.42, "Ni": -0.49, "Cu": -0.46, "Sn": -0.25}, "charges_of_unlike_sites_e": {"Cu1": -0.37, "Cu2": -0.5, "Sn1": -0.16, "Sn2": -0.17, "Sn3": -0.33}, "mean_basin_volumes_Å3": {"Ca": 14.9, "Ni": 17.7, "Cu": 18.3, "Sn": 26.3}}, "ground_state": {"method": "r²SCAN", "program": "our DFT code", "energy_above_hull_meV_per_atom": 45, "magnetic_order": "none"}, "run_times": {"this_property": ["Our DFT code, r²SCAN single point with Bader charges (10 atoms, 432 k-points): 92 s on 4 vCPUs (Intel Xeon)."]}}